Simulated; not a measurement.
{"property": "capture of carriers at a defect's level", "host": "α-quartz SiO₂", "formula": "SiO2", "space_group": "P3_221", "defect": "C on a site of O next to an interstitial Li", "symbol": "C_O–Li_i", "level": "(+3/+2)", "series": ["Capture at the levels of C_O–Li_i in α-quartz SiO₂", "Capture at the (+3/+2) level of C_O in α-quartz SiO₂, alone and with a neighbouring defect", "Capture at the (+3/+2) level of Li_i in α-quartz SiO₂, alone and with a neighbouring defect"], "method": "Every value is calculated by DFT, and not measured, in our plane-wave PAW DFT code. Each is under its method's name: the screened hybrid HSE06; DD-r²SCAN, which is r²SCAN with a share of 1/ε∞ = 0.417 of unscreened exact exchange; the middle-range hybrid HISS; or plain r²SCAN, whose gap is too narrow. The cell has 144 sites, on r²SCAN's lattice, with one mean-value k-point and smooth cutoffs centred on 510 eV (HSE06 and HISS) and 540 eV (DD-r²SCAN and r²SCAN). Each charge's start came from a search of many sites, shapes and spins in r²SCAN and HSE06, on an earlier build. HSE06 relaxed those starts. To find two states that a downhill path joins, one charge's structure is then given the other charge and relaxed. Each method relaxed both states at those spins, and followed each along the line through the minima, with closed shells kept unpolarised. Lower electronic states were searched for at both minima's structures, and not at the other points. The points take a looser SCF tolerance than the default, which moved a test's energy by under 0.2 meV. Where the carrier leaves its orbital on the defect, the difference of the two curves is extended as a straight line. Levels have Kumagai and Oba's correction (Phys. Rev. B 89, 195205), and count from that method's own band edges. The ions beyond the cell are added, as a second vibration that a point charge displaces, to the relaxation energies, Huang–Rhys factors, light, barriers and cross-sections. Cross-sections follow Alkauskas, Yan and Van de Walle (Phys. Rev. B 90, 075202), on each method's anharmonic curves. All take HSE06's electron–phonon coupling with the bands within 26 meV of the edge, uncorrected for the cell's charge, and a point charge's Sommerfeld factor at HSE06's harmonic mean mass. That analysis is by our own code. There is no spin–orbit coupling, dispersion term, vibrational entropy or narrowing of the gap by vibrations.", "lab_check": {"result": "This kind missed most of the marks that were set before it was compared with measurements. Only its levels passed. The figures are HSE06's, mostly for Si, Ge and GaN, and no gate oxide or silicon nitride was checked.", "levels": "Passed in HSE06 and DD-r²SCAN, and missed in the other two. 55 of 57 were found, and missed by 0.13 eV on average (10% of the gap), and by up to 0.67. DD-r²SCAN's missed by 0.13, HISS's by 0.18 and r²SCAN's by 0.28. Differences within a host missed by 0.14 eV, which is 90% of their mean size, though those over 0.2 eV had the right sign in 93% of pairs. The only three in oxides (Ga₂O₃ and ZnO) were all about 0.4 eV too shallow (34 to 71% of their depth). HSE06's gaps of GaN and AlN are 8% too narrow, and the other hybrids' 5 to 16% too wide. Oxides' gaps may be further off.", "relaxation_energies": "Missed. 20 were too large by 0.17 eV on average (53% of the measured mean), as an offset and not a factor, and the other hybrids' were larger still. In GaN about 0.07 eV of that comes from how the measured ones are defined. Changes within a host were good to 28%, and those over 0.1 eV had the right sign in 96% of pairs. Ten phonon energies were 37% too low, largely as they leave out the ions beyond the cell.", "light": "Missed. All 16 energies were too low, by 0.45 eV on average (17%; DD-r²SCAN's missed by 12% and HISS's by 11%) and by up to 1.3 in ZnO, though changes over 0.2 eV within a host all had the right sign. Ten widths in GaN were within 11% on average, but their order was unreliable.", "cross_sections": "Missed badly. 30 of 44 got a value. The 16 that release under three times their relaxation energy were off by a median factor of 10, and by up to 10⁵. The other 14 were off by a median factor of about 6,000, and by up to 10¹⁰ or more, nearly all too low, as were all 7 at attractive centres.", "barriers": "Missed. The cross-sections' own had a value for only 11, which missed by 0.02 eV on average, or as much as their size. Of the 16 classical barriers on the curves, 8 were under 0.1 eV, and the rest were 0.12 to 2.3 eV. So a high barrier or a small cross-section here doesn't show that the real capture is slow."}, "known_error": "A random sample, of 69 levels of 25 defects, was repeated in HSE06 in a cell about twice as large, at one k-point. In gaps over 2 eV the levels moved by 0.3% of the gap on average, the relaxation energies by 1.5% of their mean and the barriers by 5% of theirs. In narrower gaps those were 1.3%, 7% and 27%, the last mostly in a few cases. Cross-sections typically moved under twofold, but at worst by over 10⁵ (in Ge). By the later, fuller set of those repeats, about one in nine distances between the minima, and one in seven Huang–Rhys factors, moved by 10% or more. Searching 26 crossings in all coordinates changed their barriers by about 20% of their mean, and lowered 5 by over 0.1 eV. In a small cell, VASP's HSE06 repeated 172 sums of the two relaxation energies to 0.3% of their mean in the wider gaps, and to 0.5% in the narrower. In one more it ended in another electronic state, and was 55% higher. A barrier that rests on an extended curve is rough. Searching 61 defects again, with three times the random moves, found a lower state at 7 of their 183 stable charges (4%).", "definitions": "Q is the mass-weighted distance along the straight line from the higher charge's minimum (x = 0) to the lower's (x = 1). A charge's relaxation energy is its energy at the other's structure above its own minimum. Its phonon energy is from the cell's curvature along Q about that minimum, and its Huang–Rhys factor counts the phonons in its relaxation. A barrier on the curves is the least classical energy at which the two states meet, with the carrier at its band's edge. Tunnelling or a crossing off the line can make a real activation energy far lower, and a repulsive centre's field adds to it. Marcus's is (released − λ)²/4λ, for the mean relaxation energy λ, where the two are within twofold. A capture is inverted if it releases more than the final charge's relaxation energy. Light's energies are vertical ones, between the level and that band's edge. They're given where they lie in the gap and both charges keep the carrier on the defect, and don't show that it glows. A width is at half height, for a Gaussian. It takes one vibration along the line for all those in the cell, and so is narrower than they would give wherever soft and stiff ones both take part. A cross-section is for direct capture by many phonons alone, into one final structure, and is the coefficient over √(3kT/m), with the density-of-states mass. It leaves out capture through excited or hydrogen-like states, other vibrations, Auger capture and light, so a real one can be far larger. The carrier is taken to be in its band, though many oxides trap holes by themselves. A host's atom between the sites, with an empty site beside it, has sometimes just swung aside by about 1 Å, with its bonds whole. A small v is a vacancy.", "notes_with_values_in_HSE06_unless_they_name_another_method": ["Some of these results are doubtful; see the notes after them."], "band_gap_eV": {"HSE06": 7.82, "DD-r²SCAN": 10.58, "HISS": 8.97, "r²SCAN": 6.61}, "level_above_valence_band_eV": {"HSE06": 1.48, "DD-r²SCAN": 2.91, "HISS": 2.03, "r²SCAN": 0.58}, "distance_between_the_minima_u½Å": {"HSE06": 1.69, "DD-r²SCAN": 1.59, "HISS": 1.61, "r²SCAN": 1.76}, "longest_move_of_an_atom_Å": {"HSE06": 0.16, "DD-r²SCAN": 0.14, "HISS": 0.13, "r²SCAN": 0.19}, "part_of_each_relaxation_energy_from_ions_beyond_the_cell_eV": 0.33, "states": [{"charge": 3, "net_spin_μB": 0, "structure_in_HSE06": "One Si lies between the sites, with 3 O at 1.55 to 1.78 Å, 1 C at 1.91 Å and 1 Si at 2.46 Å. One O lies between the sites, with 1 C at 1.25 Å and 1 Si at 1.76 Å. One Li lies between the sites, with 4 O at 1.92 to 1.98 Å and 2 Si at 2.55 to 2.61 Å. One C lies 0.44 Å from a 2-fold site of O, with 1 O at 1.25 Å and 2 Si at 1.91 to 1.95 Å. A 4-fold site of Si is empty, 1.18 Å from the Si, 1.52 Å from the O and 5.59 Å from the Li. A 2-fold site of O is empty, 2.66 Å from the Si, 1.48 Å from the O and 4.46 Å from the Li. The two empty sites are 1.61 Å apart.", "relaxation_energy_eV": {"HSE06": 1.45, "DD-r²SCAN": 1.57, "HISS": 1.54, "r²SCAN": 1.36}, "phonon_energy_meV": {"HSE06": 56, "DD-r²SCAN": 63, "HISS": 62, "r²SCAN": 52}, "Huang_Rhys_factor": {"HSE06": 23.0, "DD-r²SCAN": 22.0, "HISS": 22.0, "r²SCAN": 22.0}}, {"charge": 2, "net_spin_μB": 1, "structure_in_HSE06": "One Si lies between the sites, with 3 O at 1.57 to 1.85 Å, 1 C at 1.82 Å and 1 Si at 2.47 Å. One O lies between the sites, with 1 C at 1.36 Å and 1 Si at 1.62 Å. One Li lies between the sites, with 4 O at 1.90 to 1.99 Å and 2 Si at 2.56 to 2.59 Å. One C lies 0.41 Å from a 2-fold site of O, with 1 O at 1.36 Å and 2 Si at 1.82 to 1.85 Å. A 4-fold site of Si is empty, 1.11 Å from the Si, 1.44 Å from the O and 5.55 Å from the Li. A 2-fold site of O is empty, 2.61 Å from the Si, 1.33 Å from the O and 4.42 Å from the Li. The two empty sites are 1.61 Å apart.", "relaxation_energy_eV": {"HSE06": 1.5, "DD-r²SCAN": 1.61, "HISS": 1.58, "r²SCAN": 1.44}, "phonon_energy_meV": {"HSE06": 61, "DD-r²SCAN": 67, "HISS": 66, "r²SCAN": 57}, "Huang_Rhys_factor": {"HSE06": 22.0, "DD-r²SCAN": 22.0, "HISS": 22.0, "r²SCAN": 22.0}}], "electron_capture": {"reaction": "C_O–Li_i(+3) + e⁻ → C_O–Li_i(+2)", "centre": "attractive", "energy_released_eV": {"HSE06": 6.34, "DD-r²SCAN": 7.67, "HISS": 6.95, "r²SCAN": 6.03}, "barrier_rests_on_an_extended_curve_in": "HSE06 and r²SCAN", "barrier_on_the_curves_eV": {"HSE06": "over 2.5", "DD-r²SCAN": "over 2.5", "HISS": "over 2.5", "r²SCAN": "over 2.5"}, "Marcus's_barrier_eV": {"HSE06": "over 2.5", "DD-r²SCAN": "over 2.5", "HISS": "over 2.5", "r²SCAN": "over 2.5"}, "emitted_light_eV": {"HSE06": 4.84, "DD-r²SCAN": 6.06, "HISS": 5.36, "r²SCAN": 4.58}, "its_width_at_0_K_eV": {"HSE06": 0.77, "DD-r²SCAN": 0.82, "HISS": 0.81, "r²SCAN": 0.74}, "absorbed_light_that_frees_the_carrier_eV": {"HSE06": 7.79, "DD-r²SCAN": 9.24, "HISS": 8.49}, "doubts_on_the_cross_section": "In HSE06 the capture releases over three times its relaxation energy, where one vibration gives far too little, and other routes usually take over. An attractive centre often captures much faster through its hydrogen-like states.", "direct_multiphonon_cross_section_at_300_K_cm²": {"HSE06": "under 1e-24", "DD-r²SCAN": "under 1e-24", "HISS": "under 1e-24", "r²SCAN": "under 1e-24"}, "in_HSE06": {"coupling_eV_per_u½Å": 0.019, "coupling_taken_at": "C_O–Li_i(+2)", "Sommerfeld_factor_at_300_K": 76.0}}, "hole_capture": {"reaction": "C_O–Li_i(+2) + h⁺ → C_O–Li_i(+3)", "centre": "repulsive", "energy_released_eV": {"HSE06": 1.48, "DD-r²SCAN": 2.91, "HISS": 2.03, "r²SCAN": 0.58}, "barrier_on_the_curves_eV": {"HSE06": 0.0, "HISS": 0.04}, "Marcus's_barrier_eV": {"HSE06": 0.0, "DD-r²SCAN": 0.27, "HISS": 0.03, "r²SCAN": 0.12}, "emitted_light_eV": {"DD-r²SCAN": 1.34, "HISS": 0.48}, "its_width_at_0_K_eV": {"DD-r²SCAN": 0.81}, "absorbed_light_that_frees_the_carrier_eV": {"HSE06": 2.99, "DD-r²SCAN": 4.52, "HISS": 3.61, "r²SCAN": 2.02}, "no_cross_section": "No usable electron–phonon coupling was obtained."}, "agreement_between_methods": {"the_level_lies": {"in the gap's lower half": "HSE06, DD-r²SCAN, HISS and r²SCAN"}, "the_lower_barrier_on_the_curves_is": {"the hole's": "HSE06, DD-r²SCAN, HISS and r²SCAN"}, "the_electron's_capture_is": {"inverted": "HSE06, DD-r²SCAN, HISS and r²SCAN"}, "the_hole's_capture_is": {"inverted": "HSE06, DD-r²SCAN and HISS", "not inverted": "r²SCAN"}, "range_of_λ_among_the_hybrids_as_percent_of_its_mean": 7}, "atoms_in_HSE06": {"orbital_that_takes_the_carrier": "By Löwdin's projections at x = 0.5 and one k-point, which can make like atoms differ, it has 65% on C1 (mostly p) and 19% on O1 (mostly p), and 0% on the half of the atoms that is furthest from the defect.", "bonds_and_near_distances_that_change_most_Å_from_+3_to_+2": ["Si2–O1 1.759 → 1.619", "O1–C1 1.255 → 1.360", "Si3–C1 1.951 → 1.848", "Si1–C1 1.909 → 1.819", "O5–Si1 1.776 → 1.850", "O8–Li1 1.940 → 1.898"], "columns": "atom | place at x = 0, in Å from the defect's middle | move to x = 1, in Å | moments at x = 0 and 1, in μB | Bader charges likewise", "nearest_atoms": ["O1 | -0.32 -0.18 -0.52 | 0.09 -0.09 0.10 | 0.00 0.16 | -1.34 -1.44", "Li1 | 2.89 1.91 -2.71 | -0.01 -0.06 0.01 | 0.00 0.00 | 0.90 0.90", "C1 | -1.44 -0.19 0.04 | -0.04 0.07 0.04 | 0.00 0.58 | -0.17 -0.82", "Si1 | -1.29 -0.48 1.93 | 0.01 0.00 -0.07 | 0.00 0.07 | 3.19 3.17", "Si2 | 1.40 -0.11 -0.90 | -0.08 -0.01 0.02 | 0.00 0.02 | 3.34 3.35", "O2 | -0.52 0.74 2.48 | 0.03 -0.08 0.10 | 0.00 0.01 | -1.66 -1.67", "O3 | -0.82 -2.02 1.85 | 0.05 0.00 0.07 | 0.00 0.02 | -1.63 -1.64", "O4 | 2.45 -0.01 0.28 | 0.01 0.01 -0.03 | 0.00 0.00 | -1.67 -1.67", "O5 | -2.54 -1.00 3.08 | -0.02 -0.01 0.00 | 0.00 0.00 | -1.68 -1.69", "O6 | 4.35 0.84 -3.35 | 0.01 -0.02 -0.01 | 0.00 0.00 | -1.69 -1.69", "O7 | 4.37 2.92 -2.02 | -0.02 -0.02 0.00 | 0.00 0.00 | -1.69 -1.69", "O8 | 1.34 1.29 -1.71 | 0.01 0.00 -0.01 | 0.00 0.00 | -1.67 -1.69", "Si3 | -3.15 -0.23 -0.89 | 0.08 0.04 0.04 | 0.00 0.07 | 3.26 3.26", "O9 | 1.40 2.50 -3.87 | 0.00 0.00 0.00 | 0.00 0.00 | -1.68 -1.68"]}, "curves_in_HSE06": {"columns": "x | Q in u½Å | the cell's energy in eV above its own minimum, of C_O–Li_i(+3) | of C_O–Li_i(+2). Brackets mark a point that the curve leaves out, as one charge's electrons are changing their state there or before it, and a dash one that wasn't obtained.", "points": ["-1.66 | -2.81 | 2.574 | (6.641)", "-1.19 | -2.01 | 1.381 | 4.857", "-0.76 | -1.29 | 0.587 | 3.334", "-0.36 | -0.60 | 0.134 | 2.080", "0.00 | 0.00 | 0.000 | 1.171", "0.25 | 0.42 | 0.068 | 0.675", "0.50 | 0.85 | 0.275 | 0.307", "0.75 | 1.27 | 0.626 | 0.078", "1.00 | 1.69 | 1.121 | 0.000", "1.34 | 2.26 | 2.015 | 0.147", "1.68 | 2.84 | 3.158 | 0.607", "2.02 | 3.42 | (4.493) | 1.406", "2.38 | 4.02 | (6.031) | 2.603"]}, "host_crystal": {"primitive_cell_Å": ["4.9192 0.0000 0.0000", "-2.4596 4.2602 0.0000", "0.0000 0.0000 5.4160"], "supercell_matrix": [[-2, 1, 0], [-2, -3, 0], [2, 1, 2]], "nearest_image_Å": 13, "means_over_directions_in_r²SCAN": {"optical_permittivity": 2.4, "static_permittivity": 4.5, "mean_longitudinal_optical_phonon_meV": 124}, "masses_of_one_band_and_valley_in_HSE06": {"electron": {"density_of_states": 0.49, "harmonic_mean": 0.49}, "hole": {"density_of_states": 4.2, "harmonic_mean": 3.0}}}, "notes_on_the_results": {"notes_with_values_in_HSE06_unless_they_name_another_method": ["The search for starts, in HSE06 or r²SCAN, met a state well under its own lowest C_O–Li_i(+3), at this charge or another, in which the host had rearranged further or another defect had formed. That state wasn't taken as a start.", "C_O–Li_i(+2) is never the lowest charge (a negative U), by at least 0.24 eV: +3 and +1 are equal at 1.24 eV from the valence band's edge.", "In the search for starts this pair at +3 and +2 lay above its separated parts at every Fermi level, so there it isn't bound, and would last only while they can't move.", "In HSE06, DD-r²SCAN, HISS and r²SCAN the charge correction of C_O–Li_i(+3) is large or fits poorly, so the level is less sure.", "A level that involves a strongly relaxed state can depend on the cell. "]}, "run_times": ["HSE06 relaxation and search for lower electronic states in our DFT code, 3 runs (145 atoms): 24 to 27 s each on one H100.", "HSE06 in our DFT code: both charges' relaxations, the points of both curves, and the searches for lower electronic states (145 atoms): 123 s on one H100.", "HSE06 relaxation of the perfect supercell, and band edges in the primitive cell, in our DFT code (144 atoms): 15 s on one H200.", "HSE06 electron–phonon couplings with the band edges in our DFT code (145 atoms): 113 s on one H100.", "DD-r²SCAN in our DFT code: both charges' relaxations, the points of both curves, and the searches for lower electronic states (145 atoms): 187 s on one H100.", "DD-r²SCAN relaxation of the perfect supercell, and band edges in the primitive cell, in our DFT code (144 atoms): 14 s on one H200.", "HISS in our DFT code: both charges' relaxations, the points of both curves, and the searches for lower electronic states (145 atoms): 215 s on one H100.", "HISS relaxation of the perfect supercell, and band edges in the primitive cell, in our DFT code (144 atoms): 24 s on one H200.", "r²SCAN in our DFT code: both charges' relaxations, the points of both curves, and the searches for lower electronic states (145 atoms): 628 s on 32 vCPUs (AMD EPYC 9755).", "r²SCAN relaxation of the perfect supercell, and band edges in the primitive cell, in our DFT code (144 atoms): 10 s on 32 vCPUs (AMD EPYC)."]}